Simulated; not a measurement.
{"formula": "Cr2GeC", "space_group": "P6_3/mmc", "property": "relaxed structure and ground state", "method": {"name": "PBE", "program": "dft", "in_general": "The crystal is relaxed with density functional theory in a plane-wave PAW code, using PBE, a GGA functional, with spin. DFT starts from a learned potential's guess (PET-MAD or PET-OMat) where that lies near the starting structure, and from the starting structure too where the guess goes far. A few collinear magnetic orders are tried wherever a moment survives, and the relaxation keeps the starting symmetry unless such an order lowers it. All this is at 0 K, for perfectly ordered crystals, without zero-point energy, spin–orbit coupling, a Hubbard U or long-range dispersion forces."}, "structure": {"cell": {"a": 2.947, "c": 12.004}, "sites": [["Cr", "4f", "1/3", "2/3", 0.5856], ["Ge", "2c", "1/3", "2/3", 0.25], ["C", "2a", 0, 0, 0]], "relaxed_in": "PBE", "starting_structure": "a calculated one from the Materials Project", "before_relaxation": {"space_group": "P6_3/mmc", "cell": {"a": 2.982, "c": 12.217}, "sites": [["Cr", "4f", "1/3", "2/3", 0.5888], ["Ge", "2c", "1/3", "2/3", 0.25], ["C", "2a", 0, 0, 0]]}}, "values": {"volume_Å3_per_atom": 11.28, "density_g_per_cm3": 6.94, "formation_energy_eV_per_atom": -0.09, "band_gap_eV": 0.0, "magnetic_order": "antiferromagnetic", "net_spin_moment_μB_per_formula_unit": 0.0, "largest_atomic_spin_moment_μB": 0.74}, "notes_on_the_results": {"notes": ["Relaxed Cr₂GeC: space group P6_3/mmc, 8 atoms in the primitive cell, 11.28 Å³ per atom, 6.94 g/cm³", "Neighbours: Cr has 3 C at 1.99 Å, 3 Ge at 2.61 Å and 9 Cr (3 at 2.67 and 6 at 2.95 Å). Ge has 6 Cr at 2.61 Å and 6 Ge at 2.95 Å [anticuboctahedron]. C has 6 Cr at 1.99 Å [CCr₆ octahedron, angles 84 to 96°].", "Formation energy: −0.090 eV per atom, from antiferromagnetic bcc Cr (space group Im-3m), Ge (space group Fd-3m) and graphite (space group P6_3/mmc).", "Magnetism: antiferromagnetic, with no net moment. Spins are opposed in 2/3 of the Cr–Cr pairs at 2.67 Å and in 2/3 at 2.95 Å. The spins form alternating (110) layers, 1.5 Å apart. The moments within atomic spheres, whose radii are about 0.4 of each atom's shortest bond and so grow with it, are Cr ±0.74, C ±0.03 μB.", "This is the lowest state found from 16 collinear starts. On the structure relaxed from parallel spins, rougher runs with fewer k-points give the states these energies in meV per Cr, by the share of Cr–Cr pairs that are opposed: this order (2/3 at 2.65 Å), −14.9; all at 2.65 Å, −7.7; 1/3 at 2.65 Å (0.5 μB on Cr), −6.5; parallel (0.1 μB on Cr), 0. With each relaxed and with the full k-points, this state lies 17.9 meV per Cr below the state without moments.", "This order strains the crystal by up to 0.4%, which is averaged out in the structure above.", "Band gap (PBE): none, so it is a metal. The density of states at the Fermi level, averaged over about 0.1 eV, is 0.58 per eV per atom."]}, "run_times": {"this_calculation": ["PBE single point, 24 runs: from 5 s (8 atoms, 432 k-points, light settings) to 33 s (8 atoms, 1,200 k-points, spin-polarised) on 4 vCPUs, summing to 7.2 min.", "PBE single point (16 atoms, 600 k-points, spin-polarised): 11 s on 16 vCPUs (AMD EPYC).", "PBE relaxation, 9 runs (8 atoms): from 5 s (507 k-points, 2 steps) to 92 s (432 k-points, spin-polarised, 12 steps) on 4 vCPUs (Intel Xeon), summing to 5.3 min.", "PBE relaxation (16 atoms, 252 k-points, spin-polarised, 6 steps): 16 s on 16 vCPUs (AMD EPYC).", "PBE single point (8 atoms, 432 k-points, spin-polarised, light settings): 36 s on 4 vCPUs (Intel Xeon).", "PBE single point with band energies (16 atoms, 600 k-points, bands at 233 k-points, spin-polarised): 56 s on 16 vCPUs (AMD EPYC).", "Together these used 75 vCPU-minutes."]}}